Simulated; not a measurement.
{"formula": "MgAu3", "space_group": "I4/mmm", "property": "relaxed structure and formation energy", "method": {"name": "r²SCAN", "program": "our DFT code", "known_error": "On alloys and other crystals with few anions or none in our tests, it missed measured formation enthalpies by 0.05 eV per atom and volumes by 1.5% on average. Its competing phases and elements may have used any of our builds. Put on one zero, their energies agreed within 0.13 meV per atom in nine of ten, but about one magnetic run in fifty ended in another state."}, "notes": ["A learned potential took the relaxation's first steps, and DFT finished it. No distortion of lower symmetry was looked for, except any that an order of spins or orbitals brings, so the crystal may be unstable against one.", "The values with spin–orbit coupling rest on a further run, with no atom moved. All the others leave it out. In our tests on six compounds, our DFT code and VASP differed by 0.01 eV per atom on average in the coupling's effect on the formation energy.", "The hull is built from a list of measured and predicted phases of these elements, in the same method. Most of those were relaxed by a learned potential and then loosely by DFT, which in a few left the potential's cell as it was.", "In our tests the cohesive energies of 22 transition metals missed by 0.4 eV per atom on average, and a compound carries its elements' errors in proportion.", "The states at the Fermi level are averaged over about 0.1 eV.", "A label such as Au1 counts that element's sites, in the structure's order.", "The formation energy is relative to hcp Mg and fcc Au."], "values": {"formation_energy_eV_per_atom": -0.404, "energy_above_hull_meV_per_atom": 5, "cohesive_energy_eV_per_atom": 3.4, "band_gap_eV": 0.0, "states_at_fermi_level_per_eV_per_atom": 0.24, "unenhanced_sommerfeld_coefficient_mJ_per_K2_per_mol_of_atoms": 0.56, "density_g_per_cm3": 14.8, "volume_Å3_per_atom": 17.26, "magnetic_order": "none", "formation_energy_with_spin_orbit_eV_per_atom": -0.414, "band_gap_with_spin_orbit_eV": 0.0, "states_at_fermi_level_with_spin_orbit_per_eV_per_atom": 0.25, "dimensions_of_bonding": 3, "is_polar": false, "nearest_neighbours_Å": {"Mg–Au": 2.87, "Au–Au": 2.88}, "neighbours": {"Mg": "12 Au (4 at 2.87, 4 at 2.89 and 4 at 2.94 Å) [cuboctahedron]", "Au1": "8 Au (4 at 2.88 and 4 at 2.89 Å) and 4 Mg at 2.94 Å [cuboctahedron]", "Au2": "4 Mg at 2.87 Å and 8 Au (4 at 2.89 and 4 at 2.93 Å) [cuboctahedron]", "Au3": "8 Au (4 at 2.88 and 4 at 2.93 Å) and 4 Mg at 2.89 Å [cuboctahedron]"}, "lowest_mixture_of_other_formulas": [{"formula": "Mg13Au41", "space_group": "P6_3/mcm", "share_of_atoms": 0.711, "formation_energy_eV_per_atom": -0.395}, {"formula": "Mg3Au8", "space_group": "C2/m", "share_of_atoms": 0.289, "formation_energy_eV_per_atom": -0.424, "structure_is_from": "Alexandria"}], "energy_above_that_mixture_meV_per_atom": 0}, "measured": ["Measured on MgAu3 (Cmcm): volume 16.92 Å³/atom (diffraction)."], "structure": {"cell": {"a": 4.09, "c": 16.51}, "sites": [["Mg", "4e", 0, 0, 0.1276], ["Au", "4c", 0, 0.5, 0], ["Au", "4d", 0, 0.5, 0.25], ["Au", "4e", 0, 0, 0.377]], "relaxed_in": "r²SCAN", "before_relaxation": {"source": "a calculated one from the Open Quantum Materials Database", "space_group": "I4/mmm", "cell": {"a": 4.075, "c": 16.794}, "sites": [["Mg", "4e", 0, 0, 0.1275], ["Au", "4c", 0, 0.5, 0], ["Au", "4d", 0, 0.5, 0.25], ["Au", "4e", 0, 0, 0.3769]]}}, "notes_on_the_results": {"notes": ["The crystal lies 5 meV per atom above another structure of this formula, one from the Materials Project in space group Cmcm. That structure has a formation energy of −0.409 eV per atom and 17.3 Å³ per atom, and is listed with 80 atoms in its primitive cell. On its own mesh of k-points, that structure's gap is zero in r²SCAN.", "No lower state came from starting with parallel spins."]}, "run_times": {"relaxation_and_ground_state": ["The learned potential PET-MAD, first guess at the structure, which DFT may not use (8 atoms): 13 s on 4 vCPUs (AMD EPYC).", "Our DFT code, r²SCAN single point, 5 runs (8 atoms): from 9 s (243 k-points, spin-polarised, light settings) to 23 s (675 k-points) on 4 vCPUs (Intel Xeon), summing to 72 s.", "Our DFT code, r²SCAN relaxation (8 atoms, 243 k-points, 5 steps): 18 s on 4 vCPUs (Intel Xeon).", "Our DFT code, r²SCAN relaxation (8 atoms, 675 k-points, 6 steps): 16 s on 16 vCPUs (Intel Xeon).", "Our DFT code, r²SCAN single point with band energies (8 atoms, 400 k-points, bands at 157 k-points): 24 s on 4 vCPUs (Intel Xeon).", "Our DFT code, r²SCAN single point with density of states (8 atoms, 147 k-points, 1,176-point k-mesh for the density of states): 14 s on 4 vCPUs (Intel Xeon).", "Our DFT code, r²SCAN+SOC single point with density of states (8 atoms, 147 k-points, 1,176-point k-mesh for the density of states): 22 s on 16 vCPUs (Intel Xeon).", "Together these used 20 vCPU-minutes."]}}